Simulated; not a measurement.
{"material": "amorphous SiO₂/largely crystalline HfO₂ with an oxide layer of Ti, at 3.6×10¹⁴ cations/cm²", "family": "thinner and thicker dipole layers between amorphous silica and largely crystalline hafnia", "design": {"dopant": "Ti", "codopant": null, "share": 50, "cations": 4}, "added_cations_1e14_per_cm2": {"Ti": 3.63}, "method": "Learned potentials made this structure. NEP89 quenched the two films, and PET-MAD relaxed them, and then, with every mass set to 25 u, melted the middle of the stack at 5000 K, held it at 3200 K for 4.5 ps, cooled it to 1400 K in 9 ps and then to 100 K, and relaxed it. r²SCAN at 500 eV (PAW, Γ point, dipole correction) then relaxed it for up to 12 steps, towards 0.12 eV/Å. Atoms tagged 0 stayed where the potentials put them, and those tagged 2 moved as one body. The undoped stacks' and crystalline oxides' values were calculated beforehand in the DFT code, with the same PAW files. A threshold shift is the vacuum step of a blank, which is the same stack with a layer of HfO₂, less this stack's. The blank's layer has as many cations as this one. What HSE06 adds to the blank is taken from a blank with eight. No cell was tested for whether bonds still join the silica to the hafnia.", "check_against_measurements": "At this dose the method failed its check. With La, Al and Y, mean shifts from the blank were 0.165 V off, where predicting no shift gives 0.166, though the three came out in the measured order. From the stack with no layer, which wasn't the check's zero, they were 0.05 V off. The measured values were interpolated or scaled from other doses, and the other elements and quantities are unchecked at this one. Measured with Ti alone, in other stacks: about +0.25 V for 1 nm of its oxide (Maeng et al., Applied Physics Letters 96, 082905, 2010).", "limits": "There is no silicon channel, gate metal or fixed charge, and the layer was put at the interface by hand. The potentials have no explicit long-range electrostatics. PET-MAD's energies favour large dipoles more than r²SCAN's do, so it probably exaggerates differences between layers. The slab's free faces can set its gap. The melt's height is fixed by an assumed volume for each oxide, which the added thickness mostly repeats.", "note": "This is one small glass. Its step scatters from glass to glass by 0.6 to 1.2 V, depending on the layer, so only the mean of many is a prediction. A state's shares are as the DFT code divides it among the atoms, and another division would give other shares.", "zero_of_the_shifts": "The blank only adds HfO₂ to HfO₂, which should shift nothing, yet its vacuum step lies 0.21 ± 0.05 V from that of the stack with no layer, for an unknown cause. So the zero of these shifts is unsure by about that much, and those from the blank were mostly more negative than the measured ones. This layer's mean shift is negative from the blank and positive from the stack with no layer, so the calculation doesn't show which way it moves a threshold.", "threshold_shift_of_all_cells_V": {"mean": -0.083, "standard_error": 0.065, "cells": 126, "mean_from_the_stack_with_no_layer": 0.122}, "r2SCAN": {"vacuum_step_hafnia_less_silica_eV": -2.631, "slab_gap_eV": 3.149, "highest_filled_state_shares": {"O": 0.94, "Si": 0.03, "Hf": 0.01, "Ti": 0.02}, "lowest_empty_state_shares": {"O": 0.24, "Si": 0.0, "Hf": 0.04, "Ti": 0.72}, "threshold_shift_V": 1.511, "largest_force_left_eV_per_angstrom": 0.057, "dopants": {"Ti": {"effective_coordination_number": 3.87, "oxygen_bond_angstrom": 1.847, "share_of_its_oxygens_on_Si": 0.13, "share_of_its_oxygens_on_Hf": 0.8}}, "Si_O_Si_bridges": 45, "oxygens_on_one_Si": 6, "O_O_bonds": 0}, "HSE06_on_that_structure": {"vacuum_step_hafnia_less_silica_eV": -2.83, "slab_gap_eV": 4.384}, "structure_from_the_learned_potentials": {"cell_angstrom": [10.5, 10.5, 28.0], "elements": "O O O O Si O O Si O O O Si O O Si O O Si O O O O O O O O O O Si O Si O Si O O Si O Si O O O O Si O Si O O Si O O Si Si Si O O Si O O O O O Si Si O Si Si O Si Si Si O O O O O O O O O O O Hf Hf O Hf Hf O O O O O O O O O O O O O Hf O Hf O Hf O O O Hf O O O O Hf O O O O O Hf O Hf O Hf Hf Hf Hf Hf Hf Hf Hf O O O Hf Hf O O Hf O O O Hf O Hf Ti Ti O Ti O O O O O O Ti O", "tags": "101111010100111100110011010010011000100010010101010101110000000101001001112111112221212111222121222222121211122211112212112111112122122222221112111111111111", "positions_angstrom": [[0.99, 2.003, 9.894], [8.316, 8.392, 5.545], [2.953, 7.025, 14.93], [2.73, 2.721, 12.404], [1.296, 3.02, 13.099], [8.398, 5.15, 12.731], [6.318, 6.711, 5.367], [3.369, 1.252, 12.026], [1.421, 1.264, 5.621], [6.461, 0.743, 10.312], [6.534, 1.057, 6.046], [5.37, 5.598, 6.058], [6.732, 0.14, 15.351], [4.441, 5.098, 9.637], [8.771, 9.031, 11.586], [0.019, 2.719, 12.148], [9.181, 1.003, 5.687], [1.27, 0.757, 8.918], [7.886, 10.18, 12.293], [9.014, 1.203, 10.61], [0.269, 9.429, 5.821], [5.67, 9.144, 5.853], [8.386, 7.611, 12.235], [3.274, 7.413, 9.229], [2.613, 5.385, 7.662], [6.759, 6.006, 10.761], [7.86, 4.992, 8.223], [8.038, 2.604, 7.403], [5.23, 5.484, 11.01], [3.978, 0.631, 5.822], [2.709, 4.539, 6.277], [9.258, 6.093, 10.26], [3.72, 7.966, 10.7], [3.137, 3.019, 6.575], [5.168, 0.045, 8.119], [8.206, 8.943, 8.446], [1.313, 9.894, 9.754], [0.126, 0.5, 6.204], [1.202, 4.577, 5.685], [2.591, 0.856, 7.991], [3.92, 1.15, 10.479], [9.595, 8.329, 7.867], [6.825, 8.054, 6.128], [4.439, 6.806, 11.564], [2.78, 1.459, 6.49], [4.72, 9.208, 10.401], [8.992, 4.563, 5.883], [8.181, 6.204, 11.482], [10.44, 6.802, 5.893], [2.038, 0.295, 12.151], [10.389, 5.257, 6.366], [1.362, 9.568, 11.346], [3.793, 6.082, 8.502], [10.361, 9.245, 11.812], [9.401, 3.605, 9.9], [7.595, 1.045, 11.434], [3.939, 5.173, 5.39], [8.042, 10.459, 7.88], [7.034, 8.044, 7.757], [0.086, 0.824, 7.817], [4.993, 6.322, 7.459], [9.786, 8.22, 6.252], [7.77, 4.099, 6.873], [8.291, 8.926, 10.032], [9.235, 4.966, 9.092], [5.052, 0.174, 9.769], [6.305, 4.276, 6.215], [5.329, 0.082, 6.496], [10.101, 2.385, 10.64], [7.97, 1.132, 6.768], [10.423, 5.112, 8.0], [2.376, 8.327, 11.524], [4.523, 0.803, 13.088], [9.844, 3.509, 18.789], [5.716, 7.064, 22.579], [4.502, 5.263, 16.998], [4.823, 3.439, 18.887], [4.474, 7.073, 19.084], [4.433, 0.117, 18.986], [6.811, 7.206, 17.985], [8.479, 1.813, 20.817], [1.759, 8.81, 22.205], [4.345, 0.061, 21.106], [5.603, 5.424, 14.376], [9.593, 3.563, 21.106], [5.82, 5.557, 18.479], [5.757, 5.308, 20.623], [4.451, 9.04, 16.912], [7.55, 1.95, 17.457], [1.965, 4.15, 18.333], [8.158, 7.059, 22.631], [2.907, 0.061, 22.63], [3.23, 5.311, 20.818], [3.126, 3.977, 15.365], [0.466, 7.063, 22.577], [0.814, 9.77, 14.768], [5.716, 3.56, 22.581], [0.509, 8.809, 20.62], [2.907, 3.56, 22.633], [1.758, 5.31, 22.205], [8.158, 0.06, 22.63], [7.011, 8.81, 22.207], [4.692, 1.621, 16.933], [1.759, 1.808, 22.206], [1.689, 9.67, 17.297], [0.507, 5.311, 20.619], [9.974, 0.124, 18.991], [5.64, 8.641, 18.483], [7.401, 4.565, 17.882], [3.23, 1.812, 20.817], [8.481, 8.81, 20.816], [8.478, 5.312, 20.815], [9.841, 5.198, 14.336], [5.688, 2.652, 14.71], [0.993, 4.542, 13.563], [1.186, 7.117, 17.384], [8.158, 3.562, 22.633], [5.757, 1.803, 20.623], [0.454, 5.425, 18.285], [0.506, 1.802, 20.621], [3.436, 3.418, 17.226], [9.394, 9.034, 16.876], [7.01, 1.809, 22.207], [0.117, 8.714, 18.357], [1.34, 7.942, 15.502], [8.632, 3.547, 16.875], [0.441, 1.826, 18.484], [6.672, 3.869, 13.451], [4.344, 3.562, 21.11], [5.899, 1.609, 18.538], [2.907, 7.06, 22.631], [5.758, 8.808, 20.623], [9.789, 6.991, 19.037], [9.595, 0.062, 21.104], [7.01, 5.31, 22.208], [3.23, 8.811, 20.816], [0.467, 3.563, 22.575], [4.345, 7.063, 21.107], [5.717, 0.062, 22.579], [0.466, 0.061, 22.577], [1.093, 2.082, 14.415], [8.182, 0.107, 16.714], [8.288, 3.915, 14.953], [9.595, 7.061, 21.104], [4.051, 5.552, 15.178], [5.153, 1.01, 14.835], [3.2, 0.431, 15.42], [1.295, 0.752, 15.556], [9.978, 1.478, 16.663], [10.196, 4.862, 16.475], [6.961, 10.233, 18.276], [10.372, 7.018, 14.645], [2.122, 1.693, 17.428], [5.356, 4.25, 11.996], [3.434, 10.444, 17.238], [7.331, 2.293, 12.383]]}, "structure_after_r2SCAN": {"cell_angstrom": [10.5, 10.5, 28.0], "elements": "O O O O Si O O Si O O O Si O O Si O O Si O O O O O O O O O O Si O Si O Si O O Si O Si O O O O Si O Si O O Si O O Si Si Si O O Si O O O O O Si Si O Si Si O Si Si Si O O O O O O O O O O O Hf Hf O Hf Hf O O O O O O O O O O O O O Hf O Hf O Hf O O O Hf O O O O Hf O O O O O Hf O Hf O Hf Hf Hf Hf Hf Hf Hf Hf O O O Hf Hf O O Hf O O O Hf O Hf Ti Ti O Ti O O O O O O Ti O", "tags": "101111010100111100110011010010011000100010010101010101110000000101001001112111112221212111222121222222121211122211112212112111112122122222221112111111111111", "positions_angstrom": [[0.976, 1.985, 9.91], [8.316, 8.392, 5.545], [2.787, 6.819, 14.89], [2.652, 2.67, 12.419], [1.208, 2.936, 13.113], [8.297, 5.1, 12.732], [6.318, 6.711, 5.367], [3.29, 1.216, 11.988], [1.421, 1.264, 5.621], [6.417, 0.718, 10.312], [6.534, 1.057, 6.046], [5.37, 5.598, 6.058], [6.587, -0.013, 15.336], [4.411, 5.088, 9.638], [8.726, 8.988, 11.58], [-0.057, 2.695, 12.136], [9.181, 1.003, 5.687], [1.27, 0.757, 8.918], [7.867, 10.16, 12.284], [8.976, 1.185, 10.584], [0.269, 9.429, 5.821], [5.67, 9.144, 5.853], [8.318, 7.579, 12.242], [3.271, 7.415, 9.217], [2.613, 5.385, 7.662], [6.722, 5.974, 10.751], [7.86, 4.992, 8.223], [8.038, 2.604, 7.403], [5.188, 5.484, 11.006], [3.978, 0.631, 5.822], [2.709, 4.539, 6.277], [9.238, 6.068, 10.29], [3.686, 7.961, 10.691], [3.137, 3.019, 6.575], [5.168, 0.045, 8.119], [8.206, 8.943, 8.446], [1.295, 9.876, 9.728], [0.126, 0.5, 6.204], [1.202, 4.577, 5.685], [2.591, 0.856, 7.991], [3.871, 1.161, 10.454], [9.595, 8.329, 7.867], [6.825, 8.054, 6.128], [4.424, 6.818, 11.56], [2.78, 1.459, 6.49], [4.655, 9.227, 10.415], [8.992, 4.563, 5.883], [8.132, 6.17, 11.484], [10.44, 6.802, 5.893], [1.974, 0.251, 12.118], [10.389, 5.257, 6.366], [1.312, 9.518, 11.308], [3.793, 6.082, 8.502], [10.318, 9.185, 11.781], [9.385, 3.59, 9.877], [7.567, 1.009, 11.407], [3.939, 5.173, 5.39], [8.042, 10.459, 7.88], [7.034, 8.044, 7.757], [0.086, 0.824, 7.817], [4.993, 6.322, 7.459], [9.786, 8.22, 6.252], [7.77, 4.099, 6.873], [8.25, 8.9, 10.032], [9.235, 4.966, 9.092], [5.008, 0.175, 9.756], [6.305, 4.276, 6.215], [5.329, 0.082, 6.496], [10.066, 2.364, 10.614], [7.97, 1.132, 6.768], [10.423, 5.112, 8.0], [2.323, 8.278, 11.505], [4.439, 0.734, 13.04], [9.55, 3.368, 18.754], [5.485, 6.896, 22.503], [4.144, 5.074, 17.002], [4.552, 3.241, 18.839], [4.232, 6.934, 19.009], [4.224, -0.068, 18.904], [6.584, 6.986, 17.94], [8.248, 1.644, 20.741], [1.528, 8.641, 22.129], [4.114, -0.107, 21.03], [5.464, 5.254, 14.482], [9.361, 3.394, 21.03], [5.532, 5.374, 18.41], [5.526, 5.139, 20.547], [4.334, 8.869, 16.802], [7.371, 1.767, 17.447], [1.605, 3.757, 18.264], [7.927, 6.89, 22.556], [2.675, -0.108, 22.554], [2.999, 5.143, 20.742], [2.996, 3.7, 15.301], [0.234, 6.894, 22.501], [0.666, 9.591, 14.681], [5.485, 3.392, 22.505], [0.277, 8.64, 20.544], [2.676, 3.392, 22.557], [1.527, 5.142, 22.129], [7.926, -0.108, 22.554], [6.78, 8.641, 22.131], [4.512, 1.457, 16.858], [1.528, 1.64, 22.13], [1.544, 9.393, 17.161], [0.276, 5.143, 20.543], [9.832, -0.027, 18.916], [5.461, 8.46, 18.406], [7.059, 4.345, 17.758], [2.998, 1.643, 20.741], [8.25, 8.641, 20.74], [8.247, 5.143, 20.739], [9.7, 5.07, 14.333], [5.625, 2.505, 14.689], [0.901, 4.435, 13.649], [1.021, 6.903, 17.363], [7.926, 3.394, 22.557], [5.526, 1.634, 20.548], [0.238, 5.257, 18.241], [0.275, 1.633, 20.545], [3.201, 3.175, 17.172], [9.222, 8.861, 16.841], [6.778, 1.64, 22.132], [-0.053, 8.544, 18.301], [1.221, 7.787, 15.484], [8.396, 3.389, 16.833], [0.26, 1.746, 18.401], [6.57, 3.772, 13.437], [4.113, 3.393, 21.034], [5.696, 1.426, 18.47], [2.676, 6.892, 22.555], [5.526, 8.64, 20.547], [9.578, 6.825, 18.965], [9.364, -0.107, 21.028], [6.778, 5.142, 22.132], [2.998, 8.642, 20.74], [0.235, 3.394, 22.499], [4.113, 6.894, 21.031], [5.486, -0.107, 22.503], [0.234, -0.108, 22.501], [0.968, 1.925, 14.368], [8.025, -0.051, 16.689], [8.143, 3.778, 14.909], [9.364, 6.893, 21.028], [3.857, 5.329, 15.145], [5.034, 0.884, 14.788], [3.044, 0.238, 15.334], [1.124, 0.567, 15.481], [9.792, 1.351, 16.61], [9.966, 4.714, 16.466], [6.77, 10.054, 18.233], [10.224, 6.874, 14.682], [1.93, 1.415, 17.35], [5.271, 4.258, 12.012], [3.264, 10.233, 17.128], [7.267, 2.252, 12.355]]}, "run_times": ["melt and quench of 2 cells with the learned potential PET-MAD, 64 runs (156 atoms): 2,020 to 5,730 s each on 4 vCPUs (AMD EPYC, Intel Xeon).", "r²SCAN relaxation, 128 runs (156 atoms): 102 to 724 s each on 16 vCPUs (AMD EPYC, Intel Xeon).", "HSE06 single point, 4 runs (156 atoms): 364 to 575 s each on 16 vCPUs (AMD EPYC)."]}